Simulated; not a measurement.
{"series": "H2* → 2 H* on MnP-type RhSi(011)", "what_changes": "the layer that covers the face", "about": "These values are gathered from the members' own records, and the series may have further members that aren't given here. A pair of members is compared in the methods that have both. The methods disagree on it if two put it in opposite orders, each by more than any stated margin, and it's otherwise too close to tell if one is within that margin. Signs are counted likewise. A percentage is null where the mean size is within the margin. Agreement between methods doesn't show that they're right.", "quantities": [{"quantity": "the top above the free molecule, in eV", "methods_and_checks": ["Plane-wave PAW DFT. rev-vdW-DF2 made the structures and vibrations, from starts that learned potentials proposed, and r²SCAN+rVV10, optB88-vdW and RPBE are single points on those structures. optB88-vdW is close kin to rev-vdW-DF2, so their agreement shows little. RPBE has no dispersion, so it binds large fragments too weakly, to the slab and to each other. A star marks what is adsorbed. Energies are electronic, with no zero-point energy unless they say so. PET-MAD ran with D3 dispersion. A covered cell keeps its whole layer, and no barrier to getting through that is counted. Against 15 barriers of small molecules on Ru, Rh, Ir and NiAl, derived from measurements (three are those of functionals that match molecular beams, one of them RPBE), the mean absolute error was 0.41 eV (46% of the mean size) in rev-vdW-DF2, 0.50 (55%) in r²SCAN+rVV10, 0.35 (39%) in optB88-vdW and 0.16 (18%) in RPBE. On average rev-vdW-DF2 put the 7 from the gas 0.56 eV (77%) too low, the 5 splittings on the surface 0.29 eV (31%) too low and the 3 recombinations 0.28 eV (22%) too high. In rev-vdW-DF2, 29 differences between them of over 0.2 eV (0.87 on average) were 58% off, and 86% had the right sign. So rev-vdW-DF2 missed our pass mark (0.2 eV and 25%, with differences under 50% off and 85% right in sign). RPBE met it. Trends between faces are barely tested. No measured case had a halogen, a precursor or a large ligand, or was on Mo or a silicide. That check is of clean faces. Among spectators only two values were checked, water's binding among O on Ru and CO's barrier to burning among O on Rh (with 0.44 of a layer, against the measured 0.5), and the mean absolute error was 0.18 eV (20% of the mean size) in rev-vdW-DF2, 0.33 (37%) in r²SCAN+rVV10, 0.18 (21%) in optB88-vdW and 0.27 (30%) in RPBE. These are too few for a pass."], "members": [{"member": "none", "rev-vdW-DF2": 0.16, "r²SCAN+rVV10": 0.09, "optB88-vdW": 0.25, "RPBE": 0.4}, {"member": "Cl*, 14 in the cell, or 8.8 a nm²", "rev-vdW-DF2": -0.07, "r²SCAN+rVV10": -0.21, "optB88-vdW": 0.06, "RPBE": 0.29}, {"member": "Si*, 20 in the cell, or 12.6 a nm²", "note": "Its own record lists doubts.", "rev-vdW-DF2": 0.56, "r²SCAN+rVV10": 0.56, "optB88-vdW": 0.6, "RPBE": 0.74}, {"member": "H*, 24 in the cell, or 15.2 a nm²", "note": "Its own record lists doubts.", "rev-vdW-DF2": 0.26, "r²SCAN+rVV10": 0.17, "optB88-vdW": 0.37, "RPBE": 0.44}], "agreement": {"margin": 0.05, "all methods but RPBE": {"on_each_member's_sign": {"agree": 3, "disagree": 1}, "on_each_pair's_order": {"agree": 6, "disagree": 0}}, "all methods": {"on_each_member's_sign": {"agree": 3, "disagree": 1}, "on_each_pair's_order": {"agree": 5, "disagree": 0, "too_close_to_tell": 1}}, "r²SCAN+rVV10 against rev-vdW-DF2": {"on_each_member's_sign": {"agree": 4, "disagree": 0}, "on_each_pair's_order": {"agree": 6, "disagree": 0}, "mean_difference": -0.075, "mean_absolute_difference_as_percent_of_the_mean_size": 28.6, "mean_absolute_difference_in_changes_between_members_as_percent_of_their_mean_size": 22.1}, "optB88-vdW against rev-vdW-DF2": {"on_each_member's_sign": {"agree": 3, "disagree": 1}, "on_each_pair's_order": {"agree": 6, "disagree": 0}, "mean_difference": 0.0925, "mean_absolute_difference_as_percent_of_the_mean_size": 35.2, "mean_absolute_difference_in_changes_between_members_as_percent_of_their_mean_size": 14.6}, "RPBE against rev-vdW-DF2": {"on_each_member's_sign": {"agree": 3, "disagree": 1}, "on_each_pair's_order": {"agree": 5, "disagree": 0, "too_close_to_tell": 1}, "mean_difference": 0.24, "mean_absolute_difference_as_percent_of_the_mean_size": 91.4, "mean_absolute_difference_in_changes_between_members_as_percent_of_their_mean_size": 30.2}}}]}